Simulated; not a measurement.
{"formula": "Y4Pt2In5", "space_group": "P2/m", "property": "plasma frequency and Fermi velocity", "method": {"name": "r²SCAN", "program": "The DFT code and BoltzTraP2 26.3.1", "known_error": "In our tests on 28 metals, its plasma frequencies missed the measured ones by 13% in the median and were mostly too high, most of all in the magnets Fe and FeSn, at 1.7 and 2.6 times the measured."}, "notes": ["BoltzTraP2 interpolated the bands from 4239 irreducible k-points. The sums over the Fermi surface are at 300 K, without spin–orbit coupling. The plasma frequency is Drude's, unscreened. All electrons are taken to have one mean free path λ, which isn't calculated. Correlations that make electrons heavier are left out."], "values": {"plasma_frequency_eV": 3.92, "rms_fermi_velocity_1e5_m_per_s": 5.16, "resistivity_times_mean_free_path_1e-16_ohm_m2": 18.0, "lowest_plasma_frequency_eV": 2.87, "highest_plasma_frequency_eV": 5.24, "resistivity_times_mean_free_path_along_best_axis_1e-16_ohm_m2": 10.4, "resistivity_times_mean_free_path_along_worst_axis_1e-16_ohm_m2": 29.9}, "structure": {"cell": {"a": 7.665, "b": 3.611, "c": 9.73, "beta": 94.23}, "sites": [["Y", "2m", 0.2742, 0, 0.5574], ["Y", "2m", 0.3255, 0, 0.1407], ["Pt", "2n", 0.4276, 0.5, 0.3603], ["In", "1b", 0, 0.5, 0], ["In", "2n", 0.0472, 0.5, 0.3178], ["In", "2n", 0.3228, 0.5, 0.8477]], "relaxed_in": "r²SCAN", "starting_structure": "a calculated one from the Alexandria database"}, "ground_state": {"method": "r²SCAN", "program": "dft", "energy_above_hull_meV_per_atom": 61, "magnetic_order": "none"}, "notes_on_the_results": {"notes": ["The plasma frequency is 5.24 eV along b, 3.24 at 2° from the normal to the ab plane and 2.87 at 2° from a, with a root mean square of 3.92. On their own k-mesh, these sums have 0.54 states per eV and atom at the Fermi level.", "The resistivity times λ is 10.4 × 10⁻¹⁶ Ω m² along b, 26.9 at 12° from c and 29.9 at 12° from the normal to the bc plane, with a harmonic mean of 18.0."]}, "run_times": {"this_property": ["r²SCAN single point with band energies, 12 runs (11 atoms, 160 k-points): from 11 s (bands at 80 k-points) to 55 s (bands at 1,413 k-points) on 16 vCPUs (AMD EPYC), summing to 5.6 min.", "BoltzTraP2, band interpolation and Boltzmann transport, 4 runs (11 atoms, 8 bands): from 5 s (80 irreducible k-points) to 26 s (1,568 irreducible k-points) on 4 vCPUs (AMD EPYC), summing to 49 s.", "BoltzTraP2, band interpolation and Boltzmann transport (11 atoms, 8 bands, 4,239 irreducible k-points): 50 s on 32 vCPUs (AMD EPYC).", "Together these used 2.0 vCPU-hours."]}}